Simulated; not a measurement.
{"formula": "La6P2Se3S", "space_group": "C2/m", "property": "vacancy", "of": {"defect": "Se vacancy", "site": ["Se", "4i", 0.3336, 0, 0.6663], "charge": 0}, "method": {"name": "r²SCAN+rVV10 supercell, relaxed in a fixed cell", "program": "dft", "known_error": "In 25 pure metals the vacancy's energy was 0.3 eV from the measured one on average and up to 1.1 eV off; no alloy or metallic compound was checked, and of magnetic compounds only two oxides, whose O vacancies were 0.3 and 0.9 eV too high."}, "notes": ["It is in a supercell of 48 atoms that repeats every 11.2 Å.", "Its cell was run without spin, so no moment was looked for.", "In the compound the chemical potential of Se is at most its element's, and wherever it is lower, the vacancy costs less by as much.", "An element's sites are numbered in the order in which the structure lists them."], "values": {"formation_energy_with_its_atom_put_in_its_element_eV": 5.13, "the_same_with_no_atom_moved_eV": 5.15, "element_as": "trigonal Se (space group P3_121)", "change_of_net_moment_muB": null}, "structure": {"cell": {"a": 18.652, "b": 4.253, "c": 8.564, "beta": 103.93}, "sites": [["La", "4i", 0.1639, 0, 0.5936], ["La", "4i", 0.1707, 0, 0.074], ["La", "4i", 0.4959, 0, 0.2573], ["P", "4i", 0.3341, 0, 0.1683], ["Se", "2a", 0, 0, 0], ["Se", "4i", 0.3336, 0, 0.6663], ["S", "2c", 0, 0, 0.5]], "relaxed_in": "r²SCAN+rVV10", "starting_structure": "a calculated one from the Alexandria database"}, "ground_state": {"method": "r²SCAN+rVV10", "program": "dft", "energy_above_hull_meV_per_atom": 2, "magnetic_order": "none"}, "notes_on_the_results": {"notes": ["Of the sites that DFT relaxed, the cheapest is Se2.", "Relaxing moves the nearest atoms: 6 La by 0.01 Å outwards on average.", "A learned potential (PET-OMat) gave DFT its first guesses, and found no other low minimum by pushing the atoms around this vacancy. Also relaxed: Se1, 0.07 eV higher (its largest move is P's 0.04 Å)."]}, "run_times": {"this_property": ["The learned potential PET-OMat, relaxations of a supercell with a vacancy (47 atoms, 2 defect positions): 29 s on 16 vCPUs (AMD EPYC).", "r²SCAN+rVV10 relaxation in a fixed cell, 3 runs (18 k-points): from 59 s to 77 s (both of those: 47 atoms, 5 steps) on 16 vCPUs, summing to 3.4 min.", "r²SCAN+rVV10 single point, 5 runs: from 30 s (47 atoms, 18 k-points) to 4.0 min (47 atoms, 120 k-points) on 16 vCPUs, summing to 8.0 min.", "r²SCAN+rVV10 single point (12 atoms, 72 k-points): 48 s on 4 vCPUs (Intel Xeon).", "Together these used 3.2 vCPU-hours.", "Its runs, timed or not, include those on the perfect crystal, but not any shared ones behind its element's energy."]}}